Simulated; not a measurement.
{"formula": "Ca3Ir4Ge4", "space_group": "I-43m", "property": "surface energy and work function", "of": {"face": "(2 1 1)", "terminations": ["Ca (out of CaIrGe), with Ge at 0.78 Å beneath it as cut", "IrGe (out of CaIrGe), with 2 Ir at 0.83 Å beneath it as cut"]}, "method": {"name": "r²SCAN on a slab", "program": "dft", "known_error": "In our r²SCAN tests, work functions were 0.2 eV too low on average and up to 0.7 (37 faces of 16 crystals), and five elements' mean surface energies within 21% of measurement; compounds' are untested."}, "notes": ["The surface stress is rough: in our test on one face of a metal, it went from 0.8 to 1.9 N/m with the mesh and the thickness.", "The cut shares one plane's atoms unevenly between the two sides, and a face that ends in a whole plane can have very different values.", "The slab's two sides differ, so its energy and stress are their means, and any pair of numbers is in the order of the terminations.", "The slab is bare and stoichiometric. A learned potential (PET-OMat) chose its cut and starting positions, from which r²SCAN relaxed it, with its middle held. A reconstruction may have been missed, and no other thickness was tried.", "The values leave out spin–orbit coupling."], "values": {"mean_surface_energy_J_per_m2": 1.36, "work_function_eV": [2.99, 4.26], "mean_tensile_surface_stress_averaged_over_directions_N_per_m": 1.1, "outer_atoms_move_out_from_slab_middle_A": [{"Ca": -0.33}, {"Ge": -0.05, "Ir": -0.23}]}, "structure": {"cell": {"a": 7.582}, "sites": [["Ca", "6b", 0, 0.5, 0.5], ["Ir", "8c", 0.1345, 0.1345, 0.1345], ["Ge", "8c", 0.3131, 0.3131, 0.3131]], "relaxed_in": "r²SCAN", "starting_structure": "a calculated one from the Materials Project", "slab": {"atoms": 44, "thickness_A": 12.4, "surface_cell": {"a": 6.57, "b": 10.72, "gamma": 90.0}}}, "ground_state": {"method": "r²SCAN", "program": "dft", "energy_above_hull_meV_per_atom": 0, "magnetic_order": "none"}, "notes_on_the_results": {"notes": ["The cut breaks 8.5 Ca–Ge (3.11 Å), 8.5 Ir–Ge (2.35 to 2.50 Å), 7.1 Ca–Ir (3.12 Å), 5.7 Ca–Ca (3.79 Å) and 4.3 Ir–Ir (2.88 Å) bonds per nm², besides 8.5 Ca–Ge (3.64 Å) contacts, for the two new faces together.", "Another cut of this face gives 1.34 J/m², as the mean of its two sides."]}, "run_times": {"this_property": ["The learned potential PET-OMat, first guess at the structure, which DFT may not use (11 atoms): 10 s on 4 vCPUs (AMD EPYC).", "The learned potential PET-OMat, screening and relaxations of candidate slabs, 4 runs (at most 112 atoms): from 79 s (1 face) to 4.6 min (7 faces) on 16 vCPUs, summing to 11 min.", "r²SCAN relaxation in a fixed cell (22 atoms, 36 k-points, cell with vacuum, 5 steps): 2.3 min on 4 vCPUs (Intel Xeon Platinum 8488C).", "r²SCAN relaxation in a fixed cell (33 atoms, 25 k-points, cell with vacuum, 5 steps): 5 s on one H100 GPU.", "r²SCAN relaxation in a fixed cell (66 atoms, 15 k-points, cell with vacuum, 6 steps): 2.3 min on 16 vCPUs (AMD EPYC 9R45).", "r²SCAN single point, 3 runs: from 2.2 min (11 atoms, 1,152 k-points) to 3.8 min (22 atoms, 81 k-points, cell with vacuum) on 4 vCPUs (Intel Xeon), summing to 8.4 min.", "r²SCAN single point, 3 runs: from 45 s (33 atoms, 64 k-points, cell with vacuum) to 3.4 min (66 atoms, 32 k-points, cell with vacuum) on 16 vCPUs (AMD EPYC), summing to 5.9 min.", "r²SCAN single point (11 atoms, 1,134 k-points): 5 s on one H100 GPU.", "r²SCAN relaxation in a fixed cell, 3 runs (44 atoms, cell with vacuum, 6 steps): from 2.5 min (20 k-points) to 2.9 min (24 k-points) on 16 vCPUs (Intel Xeon), summing to 8.2 min.", "r²SCAN single point, 4 runs: from 83 s (44 atoms, 48 k-points, cell with vacuum) to 3.1 min (44 atoms, 54 k-points, cell with vacuum) on 16 vCPUs, summing to 9.2 min.", "Together these used 10 vCPU-hours and 10 s of an H100.", "These runs were for 6 cuts of its faces together."]}}